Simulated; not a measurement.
{"material": "amorphous SiZrO₄ on 4H-SiC", "family": "amorphous insulators on GaN and silicon carbide", "design": {"channel": "4H-SiC", "host": "Zr", "guest": "Si", "share": 0.5, "nitrogen": 0}, "what": "one periodic stack of amorphous SiZrO₄ and 4H-SiC(0001), with two interfaces", "formula": "Zr17C120H24O80Si137", "method": "Quenched from the melt with the learned potential PET-MAD, and partly relaxed in r²SCAN with the channel's inner planes held. The barriers use this stack's line-up, HSE06 edges for the channel, and dielectric-dependent PBE0 edges for the vibrating glass. The channel is two mirrored halves, whose backs are capped with hydrogen and face each other across a gap.", "check_against_measurements": {"summary": "Barriers for holes were compared with 18 photoemission values from three groups, mostly of simple oxides on GaN. A change of insulator within one group's values was 0.63 eV off, against 1.03 eV for predicting no change, but among the metal oxides alone it was hardly better than predicting no change. Barriers for electrons failed the same check (1.6 eV off, no better than no change), and oxynitrides, the interface's own dipole and the other properties are unchecked.", "properties": {"barrier for holes": {"bar": "missed, with an error in a change of 0.63 eV, where 0.5 was allowed and predicting no change gives 1.03", "least_change_taken_as_resolved": "0.65 eV"}}, "failed": {"barrier for electrons": "an error in a change of 1.63 eV, against a bar of 0.50 and 1.60 for predicting no change"}}, "known_limit": "Against 12 measured cases on GaN and SiC, ten of this method's conduction edges were within about 0.8 eV, as often high as low. MgO's was about 3 eV too low, and that of an oxide of Al and Ti 1.5 eV too high. So a change in the barrier for electrons between insulators was no better than predicting none.", "caveats": ["By our own rule, a cell is partly crystallised if its cations' strongest Bragg peak is over half a perfect crystal's. Glassy ones have 0.15 to 0.4 of it, and some lie between.", "The hybrid's gaps of these glasses can miss those of real films by about 2 eV either way. Silica's is 9.9 eV against a measured 8.9 (Afanas'ev and Stesmans, 2000), and MgO's barriers on GaN are 2.3 eV for holes and 0.1 for electrons, against a measured 1.2 and 2.8 (Supardan and colleagues, 2019)."], "against_photoemission": "This very pair wasn't compared. In the check's SiO₂ on 4H-SiC, the insulator's conduction edge over the channel's valence edge is 0.13 eV above one group's measured value, and the barrier for holes is 0.88 eV above one group's measured value. This design may miss by another amount.", "quench_ps": 13.8, "partly_crystallised": false, "strongest_bragg_peak_of_the_cations": 0.254, "barriers_ev": {"electrons": 1.129, "holes": 3.043}, "r2scan_gap_at_one_k_point_ev": 2.336, "largest_force_left_ev_angstrom": 0.051, "structure_from_learned_potential": {"lattice_angstrom": [[9.228, 5.328, 0.0], [-9.228, 5.328, 0.0], [0.0, 0.0, 45.812]], "sites_fractional": [["Si", 0.0011, 0.501, 0.5962], ["Si", 0.1701, 0.8339, 0.5992], ["Si", 0.9989, 0.9968, 0.5996], ["Si", 0.1697, 0.3369, 0.5986], ["Si", 0.3373, 0.6736, 0.599], ["Si", 0.3336, 0.169, 0.5993], ["Si", 0.5034, 0.502, 0.5988], ["Si", 0.6648, 0.8374, 0.5994], ["Si", 0.5044, 0.0064, 0.5975], ["Si", 0.6701, 0.338, 0.5988], ["Si", 0.8343, 0.6682, 0.5978], ["Si", 0.8377, 0.1684, 0.5984], ["C", 0.1699, 0.6691, 0.5842], ["C", 0.334, 0.0032, 0.5851], ["C", 0.1656, 0.1667, 0.5857], ["C", 0.3376, 0.5042, 0.5857], ["C", 0.5007, 0.8369, 0.5839], ["C", 0.5012, 0.3347, 0.585], ["C", 0.6673, 0.6694, 0.5851], ["C", 0.8348, 0.9999, 0.585], ["C", 0.6725, 0.1733, 0.5849], ["C", 0.8339, 0.5024, 0.5839], ["C", 0.0021, 0.8334, 0.5853], ["C", 0.0034, 0.3341, 0.584], ["Si", 0.1678, 0.6677, 0.5433], ["Si", 0.3331, 0.0004, 0.5437], ["Si", 0.1659, 0.1663, 0.5439], ["Si", 0.3344, 0.501, 0.5437], ["Si", 0.4998, 0.8336, 0.5433], ["Si", 0.5001, 0.3334, 0.5436], ["Si", 0.6663, 0.6671, 0.5436], ["Si", 0.8336, 0.9998, 0.5437], ["Si", 0.6679, 0.1682, 0.5435], ["Si", 0.833, 0.5002, 0.543], ["Si", 0.0003, 0.8333, 0.5436], ["Si", 0.0006, 0.3329, 0.5431], ["C", 0.1667, 0.5, 0.5296], ["C", 0.3333, 0.8333, 0.5296], ["C", 0.1667, 1.0, 0.5296], ["C", 0.3333, 0.3333, 0.5296], ["C", 0.5, 0.6667, 0.5296], ["C", 0.5, 0.1667, 0.5296], ["C", 0.6667, 0.5, 0.5296], ["C", 0.8333, 0.8333, 0.5296], ["C", 0.6667, 1.0, 0.5296], ["C", 0.8333, 0.3333, 0.5296], ["C", 0.0, 0.6667, 0.5296], ["C", 0.0, 0.1667, 0.5296], ["Si", 0.1667, 0.5, 0.4883], ["Si", 0.3333, 0.8333, 0.4883], ["Si", 0.1667, 1.0, 0.4883], ["Si", 0.3333, 0.3333, 0.4883], ["Si", 0.5, 0.6667, 0.4883], ["Si", 0.5, 0.1667, 0.4883], ["Si", 0.6667, 0.5, 0.4883], ["Si", 0.8333, 0.8333, 0.4883], ["Si", 0.6667, 1.0, 0.4883], ["Si", 0.8333, 0.3333, 0.4883], ["Si", 0.0, 0.6667, 0.4883], ["Si", 0.0, 0.1667, 0.4883], ["C", 0.1667, 0.6667, 0.4745], ["C", 0.3333, 0.0, 0.4745], ["C", 0.1667, 0.1667, 0.4745], ["C", 0.3333, 0.5, 0.4745], ["C", 0.5, 0.8333, 0.4745], ["C", 0.5, 0.3333, 0.4745], ["C", 0.6667, 0.6667, 0.4745], ["C", 0.8333, 0.0, 0.4745], ["C", 0.6667, 0.1667, 0.4745], ["C", 0.8333, 0.5, 0.4745], ["C", 0.0, 0.8333, 0.4745], ["C", 0.0, 0.3333, 0.4745], ["Si", 0.1667, 0.6667, 0.4333], ["Si", 0.3333, 0.0, 0.4333], ["Si", 0.1667, 0.1667, 0.4333], ["Si", 0.3333, 0.5, 0.4333], ["Si", 0.5, 0.8333, 0.4333], ["Si", 0.5, 0.3333, 0.4333], ["Si", 0.6667, 0.6667, 0.4333], ["Si", 0.8333, 0.0, 0.4333], ["Si", 0.6667, 0.1667, 0.4333], ["Si", 0.8333, 0.5, 0.4333], ["Si", 0.0, 0.8333, 0.4333], ["Si", 0.0, 0.3333, 0.4333], ["C", 1.0, 0.5, 0.4197], ["C", 0.1667, 0.8333, 0.4197], ["C", 0.0, 0.0, 0.4197], ["C", 0.1667, 0.3333, 0.4197], ["C", 0.3333, 0.6667, 0.4197], ["C", 0.3333, 0.1667, 0.4197], ["C", 0.5, 0.5, 0.4197], ["C", 0.6667, 0.8333, 0.4197], ["C", 0.5, 1.0, 0.4197], ["C", 0.6667, 0.3333, 0.4197], ["C", 0.8333, 0.6667, 0.4197], ["C", 0.8333, 0.1667, 0.4197], ["Si", 1.0, 0.5, 0.3783], ["Si", 0.1667, 0.8333, 0.3783], ["Si", 0.0, 0.0, 0.3783], ["Si", 0.1667, 0.3333, 0.3783], ["Si", 0.3333, 0.6667, 0.3783], ["Si", 0.3333, 0.1667, 0.3783], ["Si", 0.5, 0.5, 0.3783], ["Si", 0.6667, 0.8333, 0.3783], ["Si", 0.5, 1.0, 0.3783], ["Si", 0.6667, 0.3333, 0.3783], ["Si", 0.8333, 0.6667, 0.3783], ["Si", 0.8333, 0.1667, 0.3783], ["C", 0.1667, 0.6667, 0.3646], ["C", 0.3333, 0.0, 0.3646], ["C", 0.1667, 0.1667, 0.3646], ["C", 0.3333, 0.5, 0.3646], ["C", 0.5, 0.8333, 0.3646], ["C", 0.5, 0.3333, 0.3646], ["C", 0.6667, 0.6667, 0.3646], ["C", 0.8333, 0.0, 0.3646], ["C", 0.6667, 0.1667, 0.3646], ["C", 0.8333, 0.5, 0.3646], ["C", 0.0, 0.8333, 0.3646], ["C", 0.0, 0.3333, 0.3646], ["H", 0.1667, 0.6667, 0.3412], ["H", 0.3333, 0.0, 0.3412], ["H", 0.1667, 0.1667, 0.3412], ["H", 0.3333, 0.5, 0.3412], ["H", 0.5, 0.8333, 0.3412], ["H", 0.5, 0.3333, 0.3412], ["H", 0.6667, 0.6667, 0.3412], ["H", 0.8333, 0.0, 0.3412], ["H", 0.6667, 0.1667, 0.3412], ["H", 0.8333, 0.5, 0.3412], ["H", 0.0, 0.8333, 0.3412], ["H", 0.0, 0.3333, 0.3412], ["Si", 0.0038, 0.5041, 0.0004], ["Si", 0.1628, 0.8358, 0.0007], ["Si", 0.9968, 0.998, 0.9987], ["Si", 0.162, 0.3358, 0.9988], ["Si", 0.335, 0.6707, 0.0021], ["Si", 0.3345, 0.1682, 0.9987], ["Si", 0.4984, 0.4986, 0.0018], ["Si", 0.6669, 0.8334, 0.0003], ["Si", 0.499, 0.0009, 0.0001], ["Si", 0.6658, 0.3342, 0.9987], ["Si", 0.8337, 0.6693, 0.9995], ["Si", 0.8292, 0.1662, 0.0014], ["C", 0.1674, 0.6707, 0.0142], ["C", 0.3319, 0.0015, 0.0135], ["C", 0.166, 0.1689, 0.0115], ["C", 0.3307, 0.4994, 0.014], ["C", 0.5022, 0.8368, 0.0144], ["C", 0.5001, 0.3329, 0.0135], ["C", 0.6657, 0.6662, 0.014], ["C", 0.8325, 0.0004, 0.0135], ["C", 0.6637, 0.1685, 0.0139], ["C", 0.8335, 0.5007, 0.0124], ["C", 0.9979, 0.8344, 0.0144], ["C", 0.998, 0.3343, 0.0139], ["Si", 0.1665, 0.6675, 0.0552], ["Si", 0.333, 0.0005, 0.0548], ["Si", 0.1666, 0.1671, 0.054], ["Si", 0.3325, 0.4993, 0.0552], ["Si", 0.5008, 0.8344, 0.0553], ["Si", 0.5001, 0.3328, 0.0549], ["Si", 0.6668, 0.6668, 0.0551], ["Si", 0.8332, 0.9997, 0.0548], ["Si", 0.6659, 0.1672, 0.055], ["Si", 0.8332, 0.4999, 0.0544], ["Si", 0.9996, 0.8336, 0.055], ["Si", 0.9999, 0.3335, 0.055], ["C", 0.1667, 0.5, 0.0686], ["C", 0.3333, 0.8333, 0.0686], ["C", 0.1667, 1.0, 0.0686], ["C", 0.3333, 0.3333, 0.0686], ["C", 0.5, 0.6667, 0.0686], ["C", 0.5, 0.1667, 0.0686], ["C", 0.6667, 0.5, 0.0686], ["C", 0.8333, 0.8333, 0.0686], ["C", 0.6667, 1.0, 0.0686], ["C", 0.8333, 0.3333, 0.0686], ["C", 0.0, 0.6667, 0.0686], ["C", 0.0, 0.1667, 0.0686], ["Si", 0.1667, 0.5, 0.1099], ["Si", 0.3333, 0.8333, 0.1099], ["Si", 0.1667, 1.0, 0.1099], ["Si", 0.3333, 0.3333, 0.1099], ["Si", 0.5, 0.6667, 0.1099], ["Si", 0.5, 0.1667, 0.1099], ["Si", 0.6667, 0.5, 0.1099], ["Si", 0.8333, 0.8333, 0.1099], ["Si", 0.6667, 1.0, 0.1099], ["Si", 0.8333, 0.3333, 0.1099], ["Si", 0.0, 0.6667, 0.1099], ["Si", 0.0, 0.1667, 0.1099], ["C", 0.1667, 0.6667, 0.1237], ["C", 0.3333, 0.0, 0.1237], ["C", 0.1667, 0.1667, 0.1237], ["C", 0.3333, 0.5, 0.1237], ["C", 0.5, 0.8333, 0.1237], ["C", 0.5, 0.3333, 0.1237], ["C", 0.6667, 0.6667, 0.1237], ["C", 0.8333, 0.0, 0.1237], ["C", 0.6667, 0.1667, 0.1237], ["C", 0.8333, 0.5, 0.1237], ["C", 0.0, 0.8333, 0.1237], ["C", 0.0, 0.3333, 0.1237], ["Si", 0.1667, 0.6667, 0.1649], ["Si", 0.3333, 0.0, 0.1649], ["Si", 0.1667, 0.1667, 0.1649], ["Si", 0.3333, 0.5, 0.1649], ["Si", 0.5, 0.8333, 0.1649], ["Si", 0.5, 0.3333, 0.1649], ["Si", 0.6667, 0.6667, 0.1649], ["Si", 0.8333, 0.0, 0.1649], ["Si", 0.6667, 0.1667, 0.1649], ["Si", 0.8333, 0.5, 0.1649], ["Si", 0.0, 0.8333, 0.1649], ["Si", 0.0, 0.3333, 0.1649], ["C", 1.0, 0.5, 0.1785], ["C", 0.1667, 0.8333, 0.1785], ["C", 0.0, 0.0, 0.1785], ["C", 0.1667, 0.3333, 0.1785], ["C", 0.3333, 0.6667, 0.1785], ["C", 0.3333, 0.1667, 0.1785], ["C", 0.5, 0.5, 0.1785], ["C", 0.6667, 0.8333, 0.1785], ["C", 0.5, 1.0, 0.1785], ["C", 0.6667, 0.3333, 0.1785], ["C", 0.8333, 0.6667, 0.1785], ["C", 0.8333, 0.1667, 0.1785], ["Si", 1.0, 0.5, 0.2198], ["Si", 0.1667, 0.8333, 0.2198], ["Si", 0.0, 0.0, 0.2198], ["Si", 0.1667, 0.3333, 0.2198], ["Si", 0.3333, 0.6667, 0.2198], ["Si", 0.3333, 0.1667, 0.2198], ["Si", 0.5, 0.5, 0.2198], ["Si", 0.6667, 0.8333, 0.2198], ["Si", 0.5, 1.0, 0.2198], ["Si", 0.6667, 0.3333, 0.2198], ["Si", 0.8333, 0.6667, 0.2198], ["Si", 0.8333, 0.1667, 0.2198], ["C", 0.1667, 0.6667, 0.2336], ["C", 0.3333, 0.0, 0.2336], ["C", 0.1667, 0.1667, 0.2336], ["C", 0.3333, 0.5, 0.2336], ["C", 0.5, 0.8333, 0.2336], ["C", 0.5, 0.3333, 0.2336], ["C", 0.6667, 0.6667, 0.2336], ["C", 0.8333, 0.0, 0.2336], ["C", 0.6667, 0.1667, 0.2336], ["C", 0.8333, 0.5, 0.2336], ["C", 0.0, 0.8333, 0.2336], ["C", 0.0, 0.3333, 0.2336], ["H", 0.1667, 0.6667, 0.257], ["H", 0.3333, 0.0, 0.257], ["H", 0.1667, 0.1667, 0.257], ["H", 0.3333, 0.5, 0.257], ["H", 0.5, 0.8333, 0.257], ["H", 0.5, 0.3333, 0.257], ["H", 0.6667, 0.6667, 0.257], ["H", 0.8333, 0.0, 0.257], ["H", 0.6667, 0.1667, 0.257], ["H", 0.8333, 0.5, 0.257], ["H", 0.0, 0.8333, 0.257], ["H", 0.0, 0.3333, 0.257], ["O", 0.4713, 0.787, 0.9059], ["Zr", 0.5137, 0.1818, 0.8682], ["Si", 0.189, 0.8235, 0.67], ["O", 0.9237, 0.9398, 0.8997], ["Zr", 0.1428, 0.5148, 0.6607], ["O", 0.8313, 0.8512, 0.8162], ["O", 0.6599, 0.3309, 0.962], ["O", 0.6781, 0.2901, 0.7093], ["O", 0.9976, 0.3456, 0.6822], ["O", 0.5641, 0.5173, 0.7903], ["O", 0.4925, 0.999, 0.9643], ["O", 0.7162, 0.8269, 0.7508], ["O", 0.1585, 0.6598, 0.7827], ["O", 0.6364, 0.2493, 0.8305], ["O", 0.3295, 0.1846, 0.635], ["O", 0.0035, 0.4818, 0.7387], ["Zr", 0.3284, 0.9677, 0.9359], ["O", 0.4961, 0.6938, 0.8107], ["Zr", 0.4803, 0.3427, 0.9315], ["O", 0.1668, 0.3596, 0.7329], ["O", 0.9859, 0.9806, 0.9637], ["O", 0.1865, 0.3539, 0.6345], ["O", 0.5849, 0.0606, 0.7438], ["Zr", 0.7389, 0.2244, 0.9338], ["Si", 0.0115, 0.944, 0.8139], ["O", 0.1147, 0.6591, 0.6818], ["O", 0.1483, 0.3506, 0.9628], ["Si", 0.6887, 0.1482, 0.7174], ["Si", 0.0041, 0.3286, 0.7415], ["O", 0.2987, 0.4794, 0.6853], ["O", 0.5488, 0.7673, 0.6933], ["Si", 0.1449, 0.6368, 0.7463], ["O", 0.7821, 0.4659, 0.7946], ["O", 0.4455, 0.3124, 0.6974], ["Zr", 0.6686, 0.8452, 0.7913], ["O", 0.9242, 0.3506, 0.8267], ["Si", 0.779, 0.5448, 0.8824], ["O", 0.663, 0.0183, 0.8], ["Zr", 0.4946, 0.6665, 0.942], ["O", 0.171, 0.9911, 0.9168], ["Si", 0.0092, 0.9657, 0.6706], ["O", 0.8411, 0.6798, 0.9643], ["O", 0.1574, 0.8442, 0.9646], ["O", 0.3464, 0.6724, 0.9667], ["Zr", 0.0695, 0.2963, 0.8123], ["O", 0.3513, 0.1734, 0.9626], ["Zr", 0.8894, 0.1437, 0.6742], ["O", 0.2721, 0.4332, 0.802], ["Zr", 0.5386, 0.0919, 0.7841], ["O", 0.0015, 0.4963, 0.631], ["O", 0.8606, 0.1955, 0.7247], ["Zr", 0.8152, 0.8359, 0.8637], ["O", 0.9908, 0.9767, 0.6354], ["O", 0.3534, 0.8984, 0.6802], ["O", 0.4928, 0.4926, 0.9654], ["O", 0.9772, 0.2758, 0.7746], ["Si", 0.4409, 0.5222, 0.8109], ["O", 0.6491, 0.8411, 0.6342], ["O", 0.6851, 0.0613, 0.9067], ["O", 0.6573, 0.8149, 0.9644], ["Zr", 0.1444, 0.0949, 0.8821], ["Si", 0.5807, 0.9347, 0.8848], ["O", 0.0279, 0.5129, 0.9647], ["Si", 0.1784, 0.8226, 0.7786], ["O", 0.5145, 0.0165, 0.6321], ["O", 0.1704, 0.8307, 0.6345], ["O", 0.0976, 0.1421, 0.679], ["O", 0.2839, 0.6392, 0.7315], ["Si", 0.3115, 0.5084, 0.7209], ["O", 0.6893, 0.5308, 0.6841], ["Zr", 0.3238, 0.4401, 0.8766], ["O", 0.6738, 0.0605, 0.6872], ["Si", 0.6107, 0.3945, 0.709], ["O", 0.8976, 0.6555, 0.9052], ["O", 0.228, 0.5367, 0.9202], ["O", 0.5214, 0.4953, 0.6363], ["O", 0.1363, 0.2674, 0.8617], ["O", 0.6687, 0.8944, 0.8624], ["Si", 0.0851, 0.4336, 0.9421], ["O", 0.3352, 0.9487, 0.7891], ["O", 0.8145, 0.1658, 0.9661], ["O", 0.4722, 0.5505, 0.7305], ["Si", 0.8011, 0.3945, 0.8253], ["O", 0.7015, 0.6324, 0.87], ["Si", 0.2867, 0.6818, 0.8981], ["O", 0.4917, 0.5299, 0.9109], ["O", 0.3229, 0.1339, 0.8591], ["O", 0.6542, 0.3878, 0.8968], ["O", 0.8565, 0.9146, 0.6871], ["O", 0.6743, 0.3659, 0.6351], ["Zr", 0.9726, 0.8312, 0.9344], ["O", 0.3003, 0.2749, 0.9064], ["O", 0.4869, 0.1539, 0.9155], ["O", 0.1479, 0.7933, 0.7429], ["Zr", 0.3027, 0.2986, 0.666], ["O", 0.5345, 0.2684, 0.7726], ["O", 0.2351, 0.7886, 0.909], ["Zr", 0.5099, 0.8745, 0.6614], ["O", 0.0623, 0.106, 0.8058], ["O", 0.8144, 0.653, 0.6341], ["Si", 0.6421, 0.439, 0.7744], ["O", 0.947, 0.3453, 0.921], ["O", 0.2825, 0.6069, 0.868], ["Si", 0.6783, 0.5105, 0.648], ["O", 0.4773, 0.9808, 0.8684], ["O", 0.036, 0.9335, 0.8491], ["O", 0.3372, 0.6818, 0.6353], ["O", 0.8362, 0.502, 0.8533], ["O", 0.4466, 0.4617, 0.8435], ["O", 0.849, 0.1647, 0.6337], ["Zr", 0.6659, 0.7185, 0.7142], ["O", 0.0977, 0.8949, 0.6831], ["O", 0.06, 0.853, 0.7941], ["O", 0.6765, 0.494, 0.7395]]}, "structure_after_r2scan": {"lattice_angstrom": [[9.228, 5.328, 0.0], [-9.228, 5.328, 0.0], [0.0, 0.0, 45.812]], "sites_fractional": [["Si", 0.0001, 0.4987, 0.5962], ["Si", 0.1685, 0.8313, 0.5988], ["Si", 0.9971, 0.9947, 0.5993], ["Si", 0.1684, 0.3339, 0.5984], ["Si", 0.3353, 0.6703, 0.5987], ["Si", 0.3324, 0.1663, 0.5988], ["Si", 0.5022, 0.4994, 0.5987], ["Si", 0.6637, 0.8348, 0.5991], ["Si", 0.5029, 0.0037, 0.5974], ["Si", 0.6688, 0.3355, 0.5985], ["Si", 0.8327, 0.6657, 0.5979], ["Si", 0.8362, 0.1665, 0.5977], ["C", 0.1684, 0.667, 0.5841], ["C", 0.3328, 0.0007, 0.585], ["C", 0.1642, 0.1642, 0.5856], ["C", 0.3365, 0.5017, 0.5857], ["C", 0.4994, 0.8345, 0.5839], ["C", 0.5, 0.3325, 0.5849], ["C", 0.6663, 0.6674, 0.5852], ["C", 0.8335, 0.9979, 0.5849], ["C", 0.6706, 0.1708, 0.5848], ["C", 0.8333, 0.5005, 0.5839], ["C", 0.0007, 0.8314, 0.5854], ["C", 0.0024, 0.3323, 0.5838], ["Si", 0.1676, 0.6673, 0.5432], ["Si", 0.3329, 0.9999, 0.5436], ["Si", 0.1656, 0.1658, 0.5438], ["Si", 0.3343, 0.5007, 0.5437], ["Si", 0.4995, 0.8331, 0.5433], ["Si", 0.4999, 0.333, 0.5435], ["Si", 0.6661, 0.6668, 0.5436], ["Si", 0.8333, 0.9993, 0.5436], ["Si", 0.6676, 0.1679, 0.5434], ["Si", 0.833, 0.4999, 0.543], ["Si", 1.0, 0.8328, 0.5436], ["Si", 0.0006, 0.3327, 0.5431], ["C", 0.1667, 0.5, 0.5296], ["C", 0.3333, 0.8333, 0.5296], ["C", 0.1667, 1.0, 0.5296], ["C", 0.3333, 0.3333, 0.5296], ["C", 0.5, 0.6667, 0.5296], ["C", 0.5, 0.1667, 0.5296], ["C", 0.6667, 0.5, 0.5296], ["C", 0.8333, 0.8333, 0.5296], ["C", 0.6667, 1.0, 0.5296], ["C", 0.8333, 0.3333, 0.5296], ["C", 0.0, 0.6667, 0.5296], ["C", 0.0, 0.1667, 0.5296], ["Si", 0.1667, 0.5, 0.4883], ["Si", 0.3333, 0.8333, 0.4883], ["Si", 0.1667, 1.0, 0.4883], ["Si", 0.3333, 0.3333, 0.4883], ["Si", 0.5, 0.6667, 0.4883], ["Si", 0.5, 0.1667, 0.4883], ["Si", 0.6667, 0.5, 0.4883], ["Si", 0.8333, 0.8333, 0.4883], ["Si", 0.6667, 1.0, 0.4883], ["Si", 0.8333, 0.3333, 0.4883], ["Si", 0.0, 0.6667, 0.4883], ["Si", 0.0, 0.1667, 0.4883], ["C", 0.1667, 0.6667, 0.4745], ["C", 0.3333, 0.0, 0.4745], ["C", 0.1667, 0.1667, 0.4745], ["C", 0.3333, 0.5, 0.4745], ["C", 0.5, 0.8333, 0.4745], ["C", 0.5, 0.3333, 0.4745], ["C", 0.6667, 0.6667, 0.4745], ["C", 0.8333, 0.0, 0.4745], ["C", 0.6667, 0.1667, 0.4745], ["C", 0.8333, 0.5, 0.4745], ["C", 0.0, 0.8333, 0.4745], ["C", 0.0, 0.3333, 0.4745], ["Si", 0.1667, 0.6667, 0.4333], ["Si", 0.3333, 0.0, 0.4333], ["Si", 0.1667, 0.1667, 0.4333], ["Si", 0.3333, 0.5, 0.4333], ["Si", 0.5, 0.8333, 0.4333], ["Si", 0.5, 0.3333, 0.4333], ["Si", 0.6667, 0.6667, 0.4333], ["Si", 0.8333, 0.0, 0.4333], ["Si", 0.6667, 0.1667, 0.4333], ["Si", 0.8333, 0.5, 0.4333], ["Si", 0.0, 0.8333, 0.4333], ["Si", 0.0, 0.3333, 0.4333], ["C", 1.0, 0.5, 0.4197], ["C", 0.1667, 0.8333, 0.4197], ["C", 0.0, 0.0, 0.4197], ["C", 0.1667, 0.3333, 0.4197], ["C", 0.3333, 0.6667, 0.4197], ["C", 0.3333, 0.1667, 0.4197], ["C", 0.5, 0.5, 0.4197], ["C", 0.6667, 0.8333, 0.4197], ["C", 0.5, 1.0, 0.4197], ["C", 0.6667, 0.3333, 0.4197], ["C", 0.8333, 0.6667, 0.4197], ["C", 0.8333, 0.1667, 0.4197], ["Si", 1.0, 0.5, 0.3783], ["Si", 0.1667, 0.8333, 0.3783], ["Si", 0.0, 0.0, 0.3783], ["Si", 0.1667, 0.3333, 0.3783], ["Si", 0.3333, 0.6667, 0.3783], ["Si", 0.3333, 0.1667, 0.3783], ["Si", 0.5, 0.5, 0.3783], ["Si", 0.6667, 0.8333, 0.3783], ["Si", 0.5, 1.0, 0.3783], ["Si", 0.6667, 0.3333, 0.3783], ["Si", 0.8333, 0.6667, 0.3783], ["Si", 0.8333, 0.1667, 0.3783], ["C", 0.1667, 0.6667, 0.3646], ["C", 0.3333, 0.0, 0.3646], ["C", 0.1667, 0.1667, 0.3646], ["C", 0.3333, 0.5, 0.3646], ["C", 0.5, 0.8333, 0.3646], ["C", 0.5, 0.3333, 0.3646], ["C", 0.6667, 0.6667, 0.3646], ["C", 0.8333, 0.0, 0.3646], ["C", 0.6667, 0.1667, 0.3646], ["C", 0.8333, 0.5, 0.3646], ["C", 0.0, 0.8333, 0.3646], ["C", 0.0, 0.3333, 0.3646], ["H", 0.1667, 0.6667, 0.3412], ["H", 0.3333, 0.0, 0.3412], ["H", 0.1667, 0.1667, 0.3412], ["H", 0.3333, 0.5, 0.3412], ["H", 0.5, 0.8333, 0.3412], ["H", 0.5, 0.3333, 0.3412], ["H", 0.6667, 0.6667, 0.3412], ["H", 0.8333, 0.0, 0.3412], ["H", 0.6667, 0.1667, 0.3412], ["H", 0.8333, 0.5, 0.3412], ["H", 0.0, 0.8333, 0.3412], ["H", 0.0, 0.3333, 0.3412], ["Si", 0.0034, 0.502, 0.0002], ["Si", 0.163, 0.8342, 0.0008], ["Si", 0.9971, 0.9978, 0.9992], ["Si", 0.1611, 0.3335, 0.9989], ["Si", 0.3347, 0.6687, 0.0017], ["Si", 0.3346, 0.1668, 0.9985], ["Si", 0.4978, 0.4961, 0.0016], ["Si", 0.6665, 0.8316, 0.0002], ["Si", 0.4995, 0.9994, 0.0], ["Si", 0.6659, 0.3325, 0.9985], ["Si", 0.8341, 0.6678, 0.9988], ["Si", 0.829, 0.1643, 0.0012], ["C", 0.1672, 0.6689, 0.0139], ["C", 0.3323, 0.0002, 0.0133], ["C", 0.1664, 0.1677, 0.0115], ["C", 0.3305, 0.4977, 0.0137], ["C", 0.5018, 0.8349, 0.0142], ["C", 0.5002, 0.3315, 0.0134], ["C", 0.6658, 0.6644, 0.0135], ["C", 0.8322, 0.9988, 0.0135], ["C", 0.664, 0.1671, 0.0138], ["C", 0.8337, 0.4997, 0.012], ["C", 0.9978, 0.8331, 0.0142], ["C", 0.9974, 0.3325, 0.0139], ["Si", 0.1666, 0.6673, 0.0551], ["Si", 0.3331, 0.0002, 0.0547], ["Si", 0.1667, 0.1669, 0.0541], ["Si", 0.3324, 0.499, 0.055], ["Si", 0.5007, 0.834, 0.0551], ["Si", 0.5002, 0.3325, 0.0548], ["Si", 0.6669, 0.6664, 0.0549], ["Si", 0.833, 0.9994, 0.0549], ["Si", 0.6658, 0.1669, 0.0549], ["Si", 0.8332, 0.4997, 0.0543], ["Si", 0.9994, 0.8332, 0.055], ["Si", 0.9996, 0.3331, 0.055], ["C", 0.1667, 0.5, 0.0686], ["C", 0.3333, 0.8333, 0.0686], ["C", 0.1667, 1.0, 0.0686], ["C", 0.3333, 0.3333, 0.0686], ["C", 0.5, 0.6667, 0.0686], ["C", 0.5, 0.1667, 0.0686], ["C", 0.6667, 0.5, 0.0686], ["C", 0.8333, 0.8333, 0.0686], ["C", 0.6667, 1.0, 0.0686], ["C", 0.8333, 0.3333, 0.0686], ["C", 0.0, 0.6667, 0.0686], ["C", 0.0, 0.1667, 0.0686], ["Si", 0.1667, 0.5, 0.1099], ["Si", 0.3333, 0.8333, 0.1099], ["Si", 0.1667, 1.0, 0.1099], ["Si", 0.3333, 0.3333, 0.1099], ["Si", 0.5, 0.6667, 0.1099], ["Si", 0.5, 0.1667, 0.1099], ["Si", 0.6667, 0.5, 0.1099], ["Si", 0.8333, 0.8333, 0.1099], ["Si", 0.6667, 1.0, 0.1099], ["Si", 0.8333, 0.3333, 0.1099], ["Si", 0.0, 0.6667, 0.1099], ["Si", 0.0, 0.1667, 0.1099], ["C", 0.1667, 0.6667, 0.1237], ["C", 0.3333, 0.0, 0.1237], ["C", 0.1667, 0.1667, 0.1237], ["C", 0.3333, 0.5, 0.1237], ["C", 0.5, 0.8333, 0.1237], ["C", 0.5, 0.3333, 0.1237], ["C", 0.6667, 0.6667, 0.1237], ["C", 0.8333, 0.0, 0.1237], ["C", 0.6667, 0.1667, 0.1237], ["C", 0.8333, 0.5, 0.1237], ["C", 0.0, 0.8333, 0.1237], ["C", 0.0, 0.3333, 0.1237], ["Si", 0.1667, 0.6667, 0.1649], ["Si", 0.3333, 0.0, 0.1649], ["Si", 0.1667, 0.1667, 0.1649], ["Si", 0.3333, 0.5, 0.1649], ["Si", 0.5, 0.8333, 0.1649], ["Si", 0.5, 0.3333, 0.1649], ["Si", 0.6667, 0.6667, 0.1649], ["Si", 0.8333, 0.0, 0.1649], ["Si", 0.6667, 0.1667, 0.1649], ["Si", 0.8333, 0.5, 0.1649], ["Si", 0.0, 0.8333, 0.1649], ["Si", 0.0, 0.3333, 0.1649], ["C", 1.0, 0.5, 0.1785], ["C", 0.1667, 0.8333, 0.1785], ["C", 0.0, 0.0, 0.1785], ["C", 0.1667, 0.3333, 0.1785], ["C", 0.3333, 0.6667, 0.1785], ["C", 0.3333, 0.1667, 0.1785], ["C", 0.5, 0.5, 0.1785], ["C", 0.6667, 0.8333, 0.1785], ["C", 0.5, 1.0, 0.1785], ["C", 0.6667, 0.3333, 0.1785], ["C", 0.8333, 0.6667, 0.1785], ["C", 0.8333, 0.1667, 0.1785], ["Si", 1.0, 0.5, 0.2198], ["Si", 0.1667, 0.8333, 0.2198], ["Si", 0.0, 0.0, 0.2198], ["Si", 0.1667, 0.3333, 0.2198], ["Si", 0.3333, 0.6667, 0.2198], ["Si", 0.3333, 0.1667, 0.2198], ["Si", 0.5, 0.5, 0.2198], ["Si", 0.6667, 0.8333, 0.2198], ["Si", 0.5, 1.0, 0.2198], ["Si", 0.6667, 0.3333, 0.2198], ["Si", 0.8333, 0.6667, 0.2198], ["Si", 0.8333, 0.1667, 0.2198], ["C", 0.1667, 0.6667, 0.2336], ["C", 0.3333, 0.0, 0.2336], ["C", 0.1667, 0.1667, 0.2336], ["C", 0.3333, 0.5, 0.2336], ["C", 0.5, 0.8333, 0.2336], ["C", 0.5, 0.3333, 0.2336], ["C", 0.6667, 0.6667, 0.2336], ["C", 0.8333, 0.0, 0.2336], ["C", 0.6667, 0.1667, 0.2336], ["C", 0.8333, 0.5, 0.2336], ["C", 0.0, 0.8333, 0.2336], ["C", 0.0, 0.3333, 0.2336], ["H", 0.1667, 0.6667, 0.257], ["H", 0.3333, 0.0, 0.257], ["H", 0.1667, 0.1667, 0.257], ["H", 0.3333, 0.5, 0.257], ["H", 0.5, 0.8333, 0.257], ["H", 0.5, 0.3333, 0.257], ["H", 0.6667, 0.6667, 0.257], ["H", 0.8333, 0.0, 0.257], ["H", 0.6667, 0.1667, 0.257], ["H", 0.8333, 0.5, 0.257], ["H", 0.0, 0.8333, 0.257], ["H", 0.0, 0.3333, 0.257], ["O", 0.4614, 0.7827, 0.908], ["Zr", 0.5146, 0.1633, 0.8686], ["Si", 0.1853, 0.8154, 0.6696], ["O", 0.9294, 0.9439, 0.9008], ["Zr", 0.1414, 0.5069, 0.6604], ["O", 0.8337, 0.8416, 0.8191], ["O", 0.6591, 0.3263, 0.9617], ["O", 0.6786, 0.2818, 0.7084], ["O", 0.9964, 0.3361, 0.682], ["O", 0.5662, 0.5071, 0.7905], ["O", 0.4957, 0.9981, 0.964], ["O", 0.717, 0.8136, 0.7515], ["O", 0.1625, 0.6392, 0.7851], ["O", 0.6445, 0.2393, 0.8324], ["O", 0.3271, 0.1784, 0.6346], ["O", 0.999, 0.4535, 0.7425], ["Zr", 0.3273, 0.9583, 0.9362], ["O", 0.4869, 0.6817, 0.8073], ["Zr", 0.4815, 0.3374, 0.9313], ["O", 0.1666, 0.3407, 0.7315], ["O", 0.988, 0.984, 0.9639], ["O", 0.184, 0.3469, 0.6344], ["O", 0.5822, 0.0503, 0.7427], ["Zr", 0.7326, 0.2125, 0.9339], ["Si", 0.0128, 0.923, 0.817], ["O", 0.1137, 0.6514, 0.6815], ["O", 0.145, 0.3438, 0.9627], ["Si", 0.6875, 0.1389, 0.7164], ["Si", 0.0038, 0.3021, 0.7417], ["O", 0.2994, 0.4726, 0.6849], ["O", 0.5436, 0.7653, 0.6946], ["Si", 0.1388, 0.611, 0.7489], ["O", 0.784, 0.4555, 0.7961], ["O", 0.4431, 0.3016, 0.6973], ["Zr", 0.6735, 0.8312, 0.7921], ["O", 0.9297, 0.3345, 0.8231], ["Si", 0.7718, 0.5272, 0.8789], ["O", 0.6628, 0.0035, 0.7994], ["Zr", 0.4957, 0.6617, 0.9423], ["O", 0.1752, 0.9891, 0.9171], ["Si", 0.004, 0.9563, 0.6704], ["O", 0.8428, 0.6786, 0.9633], ["O", 0.1573, 0.8425, 0.9647], ["O", 0.3464, 0.6694, 0.9662], ["Zr", 0.0754, 0.2757, 0.8114], ["O", 0.3522, 0.1707, 0.9624], ["Zr", 0.887, 0.136, 0.6728], ["O", 0.271, 0.4147, 0.7969], ["Zr", 0.5348, 0.072, 0.7834], ["O", 0.002, 0.4926, 0.631], ["O", 0.8574, 0.1803, 0.7238], ["Zr", 0.8179, 0.8034, 0.8672], ["O", 0.9855, 0.9736, 0.6353], ["O", 0.3501, 0.8935, 0.6798], ["O", 0.4912, 0.4875, 0.965], ["O", 0.9798, 0.2312, 0.7733], ["Si", 0.4353, 0.5111, 0.8084], ["O", 0.6478, 0.8375, 0.6342], ["O", 0.6827, 0.0554, 0.9048], ["O", 0.6575, 0.8129, 0.9641], ["Zr", 0.146, 0.09, 0.882], ["Si", 0.5786, 0.9173, 0.8849], ["O", 0.0265, 0.5089, 0.9645], ["Si", 0.1724, 0.7976, 0.7807], ["O", 0.5123, 0.0114, 0.6322], ["O", 0.1678, 0.8254, 0.6343], ["O", 0.0946, 0.1321, 0.6791], ["O", 0.2759, 0.6193, 0.7322], ["Si", 0.3098, 0.494, 0.7206], ["O", 0.6853, 0.5221, 0.6844], ["Zr", 0.3249, 0.4381, 0.8767], ["O", 0.6719, 0.0539, 0.686], ["Si", 0.6079, 0.3841, 0.7093], ["O", 0.8716, 0.6706, 0.8993], ["O", 0.2211, 0.5275, 0.9202], ["O", 0.5194, 0.4907, 0.6364], ["O", 0.1395, 0.2615, 0.8612], ["O", 0.662, 0.8534, 0.8673], ["Si", 0.0798, 0.4251, 0.9424], ["O", 0.3306, 0.9299, 0.7883], ["O", 0.8139, 0.1596, 0.9659], ["O", 0.4723, 0.5394, 0.7296], ["Si", 0.8082, 0.3802, 0.8258], ["O", 0.6951, 0.5953, 0.8591], ["Si", 0.2794, 0.6742, 0.8989], ["O", 0.499, 0.5305, 0.9099], ["O", 0.3259, 0.1232, 0.8595], ["O", 0.6562, 0.3785, 0.8965], ["O", 0.8506, 0.9024, 0.6868], ["O", 0.6725, 0.3619, 0.6349], ["Zr", 0.9745, 0.8398, 0.9351], ["O", 0.3046, 0.2718, 0.9058], ["O", 0.4862, 0.1449, 0.9155], ["O", 0.1306, 0.7614, 0.7456], ["Zr", 0.2995, 0.2885, 0.6658], ["O", 0.5359, 0.2536, 0.7752], ["O", 0.2216, 0.7772, 0.9091], ["Zr", 0.5056, 0.8671, 0.6607], ["O", 0.076, 0.0871, 0.8083], ["O", 0.8114, 0.6484, 0.6342], ["Si", 0.6429, 0.4249, 0.7757], ["O", 0.9411, 0.3372, 0.9212], ["O", 0.2835, 0.604, 0.8686], ["Si", 0.6756, 0.505, 0.6481], ["O", 0.4792, 0.9615, 0.8662], ["O", 0.038, 0.9127, 0.8521], ["O", 0.3344, 0.6761, 0.6352], ["O", 0.8562, 0.4816, 0.8554], ["O", 0.4297, 0.4533, 0.8417], ["O", 0.8465, 0.1635, 0.6331], ["Zr", 0.6633, 0.714, 0.7136], ["O", 0.0914, 0.8841, 0.6827], ["O", 0.0552, 0.8244, 0.7978], ["O", 0.6727, 0.4749, 0.7406]]}, "definitions": "The barrier for holes is the channel's valence edge less the insulator's, and that for electrons is the insulator's conduction edge less the channel's. By our own rule, the glass's valence edge passes over one filled level for every 20 anions, which in oxides usually puts it 0.2 to 0.7 eV under the highest, and with nitrogen can put it further. Its conduction edge passes over up to as many empty levels that are spread over fewer than ten atoms.", "run_times": ["r²SCAN and HSE06 on the channel's crystal (8 atoms): 8 s on 16 vCPUs (Intel Xeon).", "melt, quench and vibrations of the glass with PET-MAD, 6 runs (108 atoms): 3,154 to 3,234 s each on 4 vCPUs (AMD EPYC).", "r²SCAN relaxation of the glass in the DFT code, 6 runs (108 atoms): 109 to 678 s each on 16 vCPUs (AMD EPYC, Intel Xeon).", "levels of the glass in the DFT code, once with HSE06 and twice with dielectric-dependent PBE0, 6 runs (108 atoms): 219 to 726 s each on 16 vCPUs (AMD EPYC, Intel Xeon).", "melt and quench of the insulator on the channel with PET-MAD, 10 runs (282 atoms): 818 to 1,541 s each on 16 vCPUs (AMD EPYC, Intel Xeon).", "r²SCAN relaxation of the stack in the DFT code, 10 runs (378 atoms): 175 to 393 s each on 16 vCPUs (AMD EPYC, Intel Xeon)."]}